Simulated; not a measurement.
{"material": "amorphous Al₃₈Zr₃₆Hf₂₆ oxynitride with 27% N", "family": "amorphous high-κ oxides", "design": {"base": "Al", "second": "Hf", "second_percent": 26, "third": "Zr", "third_percent": 36, "fourth": null, "fourth_percent": 0, "nitrogen": 27}, "nominal_atomic_percent": {"Al": 14.65, "Hf": 10.02, "N": 16.59, "O": 44.87, "Zr": 13.87}, "method": "One cell of this glass, which learned potentials quenched from the melt and DFT then relaxed. One cell's values scatter about the glass's. Springs kept the hot anions from pairing. So fast a quench leaves more disorder than a real glass has, and the composition may really crystallise or unmix. VASP then calculated the cells in r²SCAN+rVV10 at one k-point, without spin. A cell counts as relaxed if no force is over 0.15 eV/Å. A learned potential proposes how the ions follow a strain or a field, and directions in which it slides are pinned. That can leave one cell's modulus a fifth too high. The moduli are Voigt's averages, an upper bound. Neighbours are counted within 1.32 times the cation's usual distance to its three nearest anions, and their means are over the cations. The mean bond length averages each kind of bond's median. The formation energy is from the elements' crystals and molecules, whose runs had their own cutoff and k-meshes, with no correction. The electrons' responses are plain r²SCAN's. The spectrum is of independent electrons on a finer mesh, with the empty bands raised by HSE06's shift. Tauc's line is fitted where α is 30,000 to 200,000 per cm, and no gap is given where it ends well below the cells' lowest transitions. The index is at 633 nm, from ε∞ in a finite field, with that spectrum's dispersion.", "check_against_measurements": {"summary": "Against measurements on dense films and bulk glasses of oxides and oxynitrides, this method's mean error, and its root-mean-square error in a change, were: density 1% low and 5% (45 cases); Young's modulus 18% low and 21% (29 cases); index 1% high and 3% (34 cases); dielectric constant κ 3% low and 37% (76 cases); Tauc gap 13% low and 23% (31 cases, and 1 with no value). Over amorphous materials of all sorts, they were 1% high and 2% for 50 bond lengths, and 1% high and 13% for 53 coordination numbers. No formation energy or thermal conductivity was compared.", "properties": {"density": {"bar": "met", "least_change_taken_as_resolved": "12%"}, "Young's modulus": {"bar": "missed, with an error in a change of 21% (23% among films), against a bar of 11% and 64% for predicting no change", "least_change_taken_as_resolved": "26%"}, "refractive index": {"bar": "missed, with an error in a change of 4.1% among films, against a bar of 3.5% and 19% for predicting no change", "least_change_taken_as_resolved": "7%"}, "dielectric constant κ": {"bar": "missed, with an error in a change of 37% (45% among films), against a bar of 15% and 90% for predicting no change", "least_change_taken_as_resolved": "57%"}, "Tauc gap": {"bar": "missed, with an error in a change of 23%, against a bar of 9% and 39% for predicting no change", "least_change_taken_as_resolved": "26%"}, "mean bond length": {"bar": "missed, with an error in a change of 2.7% among films, against a bar of 2% and 22% for predicting no change", "least_change_taken_as_resolved": "4%"}, "mean coordination number": {"bar": "missed, with an error in a change of 13% (15% among films), against a bar of 10% and 69% for predicting no change", "least_change_taken_as_resolved": "17%"}}}, "known_limit": "In the comparison with measurements, five of nine films with much La or Zr had a calculated κ of 1.6 to 1.8 times the measured one, though two of LaLuO₃ had a third too little. So a rise in κ that comes from adding either may not be real.", "atoms_in_the_cell": {"Al": 15, "Hf": 10, "N": 17, "O": 45, "Zr": 14}, "density_g_per_cm3": 6.231, "youngs_modulus_gpa": 172.766, "mean_coordination": 5.769, "mean_bond_length_angstrom": 2.064, "formation_energy_ev_per_atom": -2.912, "static_dielectric_constant": 22.652, "refractive_index": 2.236, "tauc_gap_ev": 3.879, "bulk_modulus_gpa": 143.746, "shear_modulus_gpa": 66.465, "electronic_dielectric_constant": 4.775, "hse06_gap_between_levels_at_gamma_ev": 4.157, "failures": [], "structure_from_the_learned_potential": {"cubic_cell_side_angstrom": 10.581, "positions_angstrom": {"Al": [[7.978, 9.872, 1.894], [0.218, 6.051, 0.813], [6.331, 9.53, 4.477], [3.679, 4.244, 4.353], [6.699, 7.246, 8.222], [5.074, 4.139, 7.206], [6.048, 4.677, 2.606], [2.149, 5.026, 6.844], [3.879, 7.921, 7.969], [10.239, 5.021, 6.456], [7.768, 3.852, 5.119], [10.433, 1.514, 1.917], [0.879, 7.552, 5.473], [3.436, 1.231, 7.661], [5.924, 1.778, 3.032]], "Hf": [[4.411, 9.592, 2.381], [2.802, 8.142, 0.087], [0.945, 3.192, 9.556], [1.412, 9.753, 8.207], [7.494, 4.535, 8.441], [6.284, 6.927, 0.665], [8.521, 3.772, 1.042], [0.537, 1.915, 6.098], [8.435, 6.573, 3.53], [5.548, 2.889, 0.089]], "N": [[9.608, 10.542, 2.597], [6.895, 5.256, 4.208], [7.043, 2.217, 4.479], [2.143, 4.518, 8.586], [3.673, 9.945, 7.911], [6.108, 5.85, 7.151], [7.553, 3.012, 9.878], [1.062, 3.893, 5.864], [2.093, 6.225, 0.783], [6.643, 3.037, 1.863], [7.17, 0.549, 8.096], [2.31, 4.242, 3.121], [2.695, 3.056, 0.366], [4.758, 8.492, 4.14], [6.44, 10.458, 2.815], [2.327, 8.666, 2.108], [0.831, 1.91, 3.801]], "O": [[1.705, 9.824, 10.206], [1.511, 6.466, 4.189], [7.318, 6.149, 9.616], [9.262, 2.78, 5.51], [9.259, 4.821, 7.82], [6.841, 3.491, 6.749], [4.457, 1.359, 1.594], [4.334, 6.993, 9.544], [3.163, 0.18, 3.599], [10.123, 7.494, 0.084], [9.307, 5.198, 4.957], [10.286, 2.169, 8.109], [9.986, 2.042, 0.272], [1.695, 9.012, 4.827], [3.566, 7.5, 6.285], [4.296, 9.698, 0.206], [5.108, 4.963, 0.957], [4.568, 2.368, 6.947], [10.257, 4.562, 0.011], [1.533, 0.88, 1.553], [5.626, 8.48, 7.57], [4.612, 7.583, 1.569], [8.176, 10.351, 0.169], [5.199, 0.112, 5.461], [5.112, 4.122, 9.02], [8.327, 7.963, 7.823], [6.703, 8.441, 9.873], [0.881, 6.275, 6.714], [10.034, 0.221, 5.645], [7.487, 5.552, 1.702], [2.185, 7.93, 8.672], [4.485, 2.799, 3.762], [9.949, 10.079, 8.812], [3.779, 4.747, 6.06], [9.79, 7.837, 4.677], [0.336, 8.692, 6.864], [10.024, 5.669, 2.421], [7.712, 8.05, 1.892], [4.756, 1.359, 9.467], [9.411, 2.913, 2.641], [7.244, 7.927, 4.889], [4.526, 5.629, 3.613], [2.173, 0.721, 6.422], [2.073, 1.451, 8.83], [7.67, 10.375, 5.374]], "Zr": [[2.826, 6.609, 2.749], [3.363, 5.006, 10.145], [5.636, 10.055, 8.999], [8.885, 8.623, 9.736], [0.399, 4.118, 3.816], [6.409, 1.43, 6.331], [9.021, 8.995, 6.166], [1.193, 9.978, 3.162], [8.776, 1.228, 9.245], [5.545, 6.686, 5.279], [3.526, 9.528, 5.538], [8.841, 1.182, 4.226], [2.731, 2.266, 2.655], [2.994, 0.852, 10.579]]}}, "structure_relaxed_by_dft": {"cubic_cell_side_angstrom": 10.565, "positions_angstrom": {"Al": [[7.95, 9.855, 1.885], [0.217, 6.044, 0.799], [6.332, 9.517, 4.469], [3.671, 4.242, 4.349], [6.694, 7.235, 8.221], [5.079, 4.124, 7.198], [6.019, 4.659, 2.622], [2.163, 5.032, 6.837], [3.875, 7.902, 7.963], [10.231, 5.009, 6.453], [7.775, 3.858, 5.116], [10.436, 1.509, 1.895], [0.869, 7.528, 5.457], [3.446, 1.233, 7.661], [5.911, 1.778, 3.021]], "Hf": [[4.395, 9.583, 2.39], [2.772, 8.13, 0.094], [0.904, 3.198, 9.531], [1.402, 9.748, 8.182], [7.488, 4.521, 8.435], [6.243, 6.909, 0.658], [8.519, 3.815, 1.078], [0.527, 1.914, 6.124], [8.402, 6.576, 3.523], [5.57, 2.87, 0.096]], "N": [[9.586, 10.524, 2.573], [6.884, 5.251, 4.208], [7.045, 2.228, 4.46], [2.155, 4.504, 8.574], [3.673, 9.927, 7.887], [6.099, 5.836, 7.16], [7.559, 3.019, 9.893], [1.075, 3.886, 5.855], [2.087, 6.208, 0.799], [6.655, 3.035, 1.868], [7.152, 0.541, 8.088], [2.321, 4.24, 3.096], [2.615, 3.053, 0.372], [4.762, 8.472, 4.144], [6.427, 10.456, 2.81], [2.308, 8.662, 2.118], [0.837, 1.908, 3.759]], "O": [[1.69, 9.82, 10.182], [1.47, 6.412, 4.179], [7.318, 6.137, 9.608], [9.262, 2.775, 5.496], [9.268, 4.774, 7.825], [6.851, 3.486, 6.74], [4.457, 1.386, 1.576], [4.325, 6.983, 9.543], [3.169, 0.172, 3.608], [10.135, 7.509, 0.098], [9.289, 5.197, 4.962], [10.267, 2.152, 8.081], [10.008, 2.04, 0.257], [1.726, 8.957, 4.827], [3.572, 7.458, 6.281], [4.271, 9.69, 0.217], [5.097, 4.915, 0.957], [4.568, 2.363, 6.924], [10.23, 4.572, 10.547], [1.545, 0.855, 1.559], [5.619, 8.458, 7.562], [4.58, 7.571, 1.573], [8.128, 10.342, 0.159], [5.206, 0.116, 5.437], [5.122, 4.102, 9.011], [8.31, 7.955, 7.808], [6.682, 8.417, 9.862], [0.884, 6.264, 6.704], [10.055, 0.219, 5.581], [7.44, 5.56, 1.718], [2.187, 7.933, 8.649], [4.493, 2.811, 3.761], [9.935, 10.056, 8.802], [3.795, 4.74, 6.05], [9.782, 7.834, 4.643], [0.322, 8.678, 6.846], [9.969, 5.629, 2.384], [7.681, 8.042, 1.896], [4.716, 1.364, 9.431], [9.403, 2.899, 2.632], [7.24, 7.914, 4.893], [4.52, 5.626, 3.616], [2.169, 0.712, 6.413], [2.059, 1.452, 8.798], [7.674, 10.371, 5.352]], "Zr": [[2.815, 6.609, 2.753], [3.35, 4.967, 10.145], [5.621, 10.034, 8.983], [8.872, 8.603, 9.717], [0.413, 4.131, 3.807], [6.41, 1.433, 6.302], [9.007, 8.986, 6.143], [1.169, 9.976, 3.197], [8.751, 1.224, 9.247], [5.523, 6.676, 5.294], [3.533, 9.52, 5.538], [8.84, 1.197, 4.182], [2.732, 2.272, 2.647], [2.958, 0.849, 10.549]]}}, "run_times": ["melt and quench on the learned potential PET-MAD-S 1.6 (with VASP's single points, to correct its pressure), 6 runs (99 to 101 atoms): 7,672 to 8,318 s each on 4 vCPUs (AMD EPYC).", "r²SCAN+rVV10 relaxation in VASP, 6 runs (99 to 101 atoms): 303 to 1,517 s each on 16 vCPUs (AMD EPYC, Intel Xeon).", "r²SCAN response to a field in VASP, 4 runs (99 to 101 atoms): 840 to 1,816 s each on 16 vCPUs (AMD EPYC, Intel Xeon).", "r²SCAN+rVV10 force constants in VASP, 4 runs (99 to 101 atoms): 629 to 792 s each on 16 vCPUs (AMD EPYC).", "r²SCAN+rVV10 elastic constants in VASP, 6 runs (99 to 101 atoms): 721 to 1,749 s each on 16 vCPUs (AMD EPYC).", "HSE06 levels in VASP, 4 runs (99 to 101 atoms): 220 to 236 s each on 16 vCPUs (AMD EPYC).", "r²SCAN optical spectrum in VASP, 4 runs (99 to 101 atoms): 484 to 923 s each on 16 vCPUs (AMD EPYC, Intel Xeon)."]}